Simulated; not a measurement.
{"formula": "Eu(BH4)3", "space_group": "Fm-3c", "property": "magnetic ground state among collinear orders", "method": {"name": "r²SCAN", "program": "dft", "known_error": "On compounds whose moments are Eu's in our tests, it told rightly whether a magnet has a net moment or is an antiferromagnet in 40 of 65, gave a net moment to 25 of the 51 antiferromagnets, and gave moments to all 6 that have no magnetic order. Its competing phases and elements may have used any of our builds. Put on one zero, their energies agreed within 0.13 meV per atom in nine of ten, but about one magnetic run in fifty ended in another state."}, "notes": ["The moments are spins alone, and a site's is that within a sphere whose radius is about 0.4 of its atom's shortest bond.", "r²SCAN puts Eu's filled 4f levels too high, which narrows the gap of a compound of divalent Eu or closes it, and its volume can be 5% too small. It also binds trivalent Eu too weakly, by about 0.6 eV for each Eu atom beyond its usual error, in our test against measurement.", "Beside the open 4f shell of trivalent Ce, Eu or Yb, the gap in r²SCAN usually opens at the 4f levels, and was 4 to 8 times too narrow in our tests on five oxides."], "caution": "Some of these results are doubtful; see the notes after them.", "values": {"magnetic_order": "antiferromagnetic", "kind_of_order_is_decided_in_this_method": true, "net_moment_μB_per_formula_unit": 0.0, "site_moments_μB": {"Eu": [6.03, -6.03]}, "list_of_orders_from_another_structure_or_filling": [{"order": "spins opposed in half of the Eu–Eu pairs at 5.62 Å", "energy_meV_per_magnetic_atom": -121}, {"order": "spins opposed in 1/3 of the Eu–Eu pairs at 5.62 Å", "energy_meV_per_magnetic_atom": -33}, {"order": "spins opposed in 2/3 of the Eu–Eu pairs at 5.62 Å", "energy_meV_per_magnetic_atom": -27}, {"order": "parallel spins", "energy_meV_per_magnetic_atom": 0}, {"order": "the ground state's order (spins opposed in all of the Eu–Eu pairs at 5.62 Å)", "energy_meV_per_magnetic_atom": 42}]}, "structure": {"cell": {"a": 11.223}, "sites": [["Eu", "8b", 0, 0, 0], ["B", "24c", 0.25, 0, 0], ["H", "96i", 0, 0.0909, 0.1895]], "relaxed_in": "r²SCAN", "starting_structure": "a guess, made by putting other elements into another crystal's structure, and relaxing or resizing it with learned potentials"}, "ground_state": {"method": "r²SCAN", "program": "dft", "energy_above_hull_meV_per_atom": 77}, "notes_on_the_results": {"notes": ["By their coarse meshes of k-points, the list's energies can be several meV off.", "Its Eu has a moment of about 6 μB, which marks it as trivalent, or nearly so. The real trivalent ion has no moment in its ground state, since its orbital moment, which is left out here, cancels its spin. r²SCAN also puts its one empty majority-spin 4f level at or just above the Fermi level, which closes any real gap or makes it far too narrow.", "Spins are opposed in all of the Eu–Eu pairs at 5.61 Å and in none at 7.94 Å. The spins form alternating (111) layers, 3.2 Å apart.", "This is the lowest state found from five collinear starts. The list's distances and energies, per Eu, are from rougher runs with fewer k-points, on the structure to which parallel spins first relaxed. With the two compared states relaxed and with the full k-points, this state lies 2.8 meV per Eu below parallel spins. The order that is lowest in the list ends 1.9 meV per Eu above this one. In the list, the states at 0 and +42 are metals.", "Parallel spins gain 134 meV per Eu by a distortion that changes the crystal's symmetry, to which an opposed order led, and the comparison allows for that. Much of that gain may come from another filling of the f orbitals, and not from the atoms' moves.", "A distortion to a lower symmetry strains the crystal by up to 1.0% and shifts atoms by up to 0.06 Å, which is averaged out in the structure that is given. Before that averaging, Eu has 12 H (3 at 2.33, 3 at 2.34 and 6 at 2.38 Å).", "The list is from before parallel spins gained 134 meV per Eu, so its differences hold much of that gain, and aren't couplings of the spins."]}}